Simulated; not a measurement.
{"formula": "Na3Th(PO4)(P2O7)", "space_group": "P-1", "property": "band gap", "method": {"name": "HSE06, without phonons or spin–orbit coupling, but for the values that name the coupling", "program": "dft"}, "notes": ["HSE06's band edges were sought on its k-mesh, at points where the ground state's bands lie at or near their edges, and where its own levels pointed to a narrower gap. So a place that symmetry doesn't fix is usually taken from those bands, and is only rough.", "The change that spin–orbit coupling makes to the gap is from HSE06 made self-consistent with it.", "Coordinates of k are in the reciprocal axes of the conventional cell."], "structure": {"cell": {"a": 6.491, "b": 8.691, "c": 8.882, "alpha": 109.42, "beta": 93.3, "gamma": 103.71}, "sites": [["Na", "2i", 0.0972, 0.3209, 0.4363], ["Na", "2i", 0.1346, 0.5041, 0.8645], ["Na", "2i", 0.1931, 0.9085, 0.957], ["Th", "2i", 0.4255, 0.1655, 0.7114], ["P", "2i", 0.0943, 0.8837, 0.2953], ["P", "2i", 0.3546, 0.3623, 0.1294], ["P", "2i", 0.4022, 0.7213, 0.638], ["O", "2i", 0.0029, -0.0039, 0.7587], ["O", "2i", 0.093, 0.2382, 0.6659], ["O", "2i", 0.1228, 0.3583, 0.1066], ["O", "2i", 0.2008, 0.5986, 0.6473], ["O", "2i", 0.2081, 0.7801, 0.1656], ["O", "2i", 0.2723, 0.973, 0.4442], ["O", "2i", 0.3895, 0.3196, 0.2922], ["O", "2i", 0.4133, 0.2207, 0.9968], ["O", "2i", 0.413, 0.903, 0.7455], ["O", "2i", 0.4403, 0.7022, 0.4669], ["O", "2i", 0.4873, 0.4662, 0.8386]], "relaxed_in": "r²SCAN", "starting_structure": "a calculated one from the Materials Project"}, "values": {"band_gap_eV": 7.05, "gap_type": "indirect", "valence_top_at": "near k = (0.41, 0.01, 0.33)", "conduction_bottom_at": "Γ", "least_direct_gap_eV": 7.18, "least_direct_gap_at": "Γ", "band_gap_with_spin_orbit_eV": 7.05, "least_direct_gap_with_spin_orbit_eV": 7.18}, "ground_state": {"method": "r²SCAN", "program": "dft", "energy_above_hull_meV_per_atom": 0, "band_gap_eV": 5.75, "band_gap_with_spin_orbit_eV": 5.7, "magnetic_order": "none"}, "notes_on_the_results": {"on_the_method": {"known_error": "In our tests on 19 crystals other than halides to which it gave over 6 eV, HSE06 missed the measured gap, mostly an edge of absorption, by 0.65 eV on average, and was usually too narrow."}}, "run_times": {"this_property": ["HSE06 single point with band energies, 2 runs (36 atoms, 12 k-points): 44 s (bands at 2 k-points) and 51 s (bands at 8 k-points) on 16 vCPUs (AMD EPYC).", "HSE06+SOC single point with band energies (36 atoms, 12 k-points, bands at 2 k-points): 3.2 min on 32 vCPUs (AMD EPYC).", "Together these used 2.1 vCPU-hours."]}}